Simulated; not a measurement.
{"formula": "Rb4Pa3Si4O17", "space_group": "C2/m", "property": "relaxed structure and formation energy", "method": {"name": "r²SCAN", "program": "dft", "known_error": "On compounds of Pa to Cm in our tests, with or without rVV10, it missed over 50 measured formation enthalpies by 0.07 to 0.08 eV per atom and 147 volumes by 2.2% on average. Its competing phases and elements may have used any of our builds. Put on one zero, their energies agreed within 0.13 meV per atom in nine of ten, but about one magnetic run in fifty ended in another state."}, "notes": ["A learned potential took the relaxation's first steps, and DFT finished it. No distortion of lower symmetry was looked for, except any that an order of spins or orbitals brings, so the crystal may be unstable against one.", "The values with spin–orbit coupling rest on a further run, with no atom moved and the spins started along c. All the others leave it out. With Pa to Cm we haven't tested the coupling's effect on the formation energy against measurement, and it can differ much between functionals and between programs.", "The hull is built from a list of measured and predicted phases of these elements, in the same method. Most of those were relaxed by a learned potential and then loosely by DFT, which in a few left the potential's cell as it was.", "In our tests the cohesive energies of Th to Cm missed by up to 1 eV per atom.", "The states at the Fermi level are averaged over about 0.1 eV.", "A label such as Rb1 counts that element's sites, in the structure's order.", "The formation energy is relative to bcc Rb, tetragonal Pa, diamond Si and O₂ molecules.", "Our list of phases has no other structure of this formula, so none was compared.", "Few compounds of Pa have been made, so a missing competing phase is likelier than usual.", "A partly filled 5f shell has several states in r²SCAN, and a calculation can end in one that is up to 0.1 eV per atom above the lowest, with another gap and another ranking of the magnetic orders.", "The moments on protactinium are the spins alone, without the orbital moment, which opposes the spin and is usually as large or larger. The real moments on protactinium, and their order, may be quite different, or they may vanish.", "Protactinium has no stable isotope, so this crystal is radioactive.", "r²SCAN can give a metal moments that are too large, or that the real one lacks, and can choose the wrong order."], "caution": "Some of these results are doubtful; see the notes after them.", "structure": {"cell": {"a": 11.611, "b": 7.563, "c": 11.843, "beta": 107.9}, "sites": [["Rb", "4i", 0.304, 0, 0.4803], ["Rb", "4i", 0.3448, 0, 0.0683], ["Pa", "2a", 0, 0, 0], ["Pa", "4i", 0.0535, 0, 0.6876], ["Si", "8j", 0.1589, 0.2952, 0.2357], ["O", "2c", 0, 0, 0.5], ["O", "4i", 0.1027, 0, 0.8757], ["O", "4i", 0.3912, 0, 0.7864], ["O", "8j", 0.0895, 0.2023, 0.3202], ["O", "8j", 0.1276, 0.2048, 0.1057], ["O", "8j", 0.1969, 0.2034, 0.6945]], "relaxed_in": "r²SCAN", "before_relaxation": {"source": "a guess, made by putting other elements into another crystal's structure, and relaxing or resizing it with learned potentials", "space_group": "C2/m", "cell": {"a": 11.628, "b": 7.537, "c": 11.944, "beta": 107.97}, "sites": [["Rb", "4i", 0.3002, 0, 0.4808], ["Rb", "4i", 0.3447, 0, 0.0686], ["Pa", "2a", 0, 0, 0], ["Pa", "4i", 0.051, 0, 0.6871], ["Si", "8j", 0.1608, 0.2941, 0.2347], ["O", "2c", 0, 0, 0.5], ["O", "4i", 0.0986, 0, 0.8756], ["O", "4i", 0.3883, 0, 0.7869], ["O", "8j", 0.0924, 0.2006, 0.3192], ["O", "8j", 0.1273, 0.2025, 0.1058], ["O", "8j", 0.1944, 0.2042, 0.6982]]}}, "values": {"formation_energy_eV_per_atom": -3.17, "energy_above_hull_meV_per_atom": 0, "cohesive_energy_eV_per_atom": 6.35, "band_gap_eV": 0.0, "states_at_fermi_level_per_eV_per_atom": 0.38, "unenhanced_sommerfeld_coefficient_mJ_per_K2_per_mol_of_atoms": 0.9, "density_g_per_cm3": 4.76, "volume_Å3_per_atom": 17.67, "magnetic_order": "ferromagnetic", "kind_of_order_is_decided_in_this_method": false, "net_moment_μB_per_formula_unit": 1.0, "formation_energy_with_spin_orbit_eV_per_atom": -3.181, "band_gap_with_spin_orbit_eV": 0.0, "states_at_fermi_level_with_spin_orbit_per_eV_per_atom": 0.37, "dimensions_of_bonding": 3, "is_polar": false, "nearest_neighbours_Å": {"Si–O": 1.62, "Pa–O": 2.12, "Rb–O": 3.02}, "neighbours": {"Rb1": "10 O at 3.04 to 3.61 Å and 4 Si (2 at 3.61 and 2 at 3.64 Å)", "Rb2": "9 O (6 at 3.02 to 3.12 and 3 at 3.54 to 3.74 Å) [4 more O at 3.86 to 3.88 Å]", "Pa1 and Pa2": "6 O at 2.12 to 2.25 Å [PaO₆ octahedron, angles 86 to 94°]", "Si": "4 O (3 at 1.62 and 1 at 1.65 Å) [SiO₄ tetrahedron, angles 106 to 113°]", "O1": "2 Pa at 2.12 Å (180° apart) and 2 Rb at 3.61 Å", "O2": "2 Pa at 2.12 and 2.16 Å (133° apart) and 1 Rb at 3.03 Å", "O3": "2 Si at 1.65 Å (140° apart) and 3 Rb (1 at 3.02, 1 at 3.45 and 1 at 3.54 Å)", "O4 and O5": "1 Si at 1.62 Å, 1 Pa at 2.24 Å and 2 Rb at 3.04 to 3.22 Å", "O6": "1 Si at 1.62 Å, 1 Pa at 2.25 Å and 3 Rb (1 at 3.05, 1 at 3.50 and 1 at 3.74 Å)"}, "shortest_distances_of_other_pairs_Å": {"Si–Si": 3.1, "Pa–Si": 3.54, "Rb–Pa": 3.83, "Pa–Pa": 3.94}, "lowest_mixture_of_other_formulas": [{"formula": "Rb2PaSi3O9", "space_group": "P6_3/m", "share_of_atoms": 0.536, "formation_energy_eV_per_atom": -3.058, "structure_is_by_analogy": true}, {"formula": "RbPaO3", "space_group": "Pm-3m", "share_of_atoms": 0.306, "formation_energy_eV_per_atom": -3.357, "structure_is_from": "the Materials Project"}, {"formula": "Rb2Si7O15", "space_group": "Cc", "share_of_atoms": 0.122, "formation_energy_eV_per_atom": -2.924, "structure_is_by_analogy": true}, {"formula": "Pa2O5", "space_group": "R-3m", "share_of_atoms": 0.036, "formation_energy_eV_per_atom": -3.848, "structure_is_from": "our own calculations"}], "energy_above_that_mixture_meV_per_atom": -9}, "notes_on_the_results": {"notes": ["Through its 6 O, each Pa shares corners with 2 Pa (Pa–O–Pa 133 to 180°) and 4 Si. Through its 4 O, Si shares corners with 3 Pa and 1 Si (Si–O–Si 140°). That count leaves out Rb.", "The relaxed crystal is itself among the listed phases, one built by analogy with a form of Cs₄U₃Si₄O₁₇.", "The magnetic order is undecided, since the lowest states are too close to rank with confidence.", "Any gap is under 0.05 eV. Its Fermi level lies less than 0.1 eV above a gap of about 3.5 eV, with 1 electron between them for every 28 atoms, and about 0.1 eV below a gap of about 0.6 eV, with 2 holes between them for every 28 atoms. A functional without exact exchange, or a high symmetry, can spread out a carrier that the real crystal traps. r²SCAN puts the filled 5f levels of protactinium too high and the empty ones too low, which can close a gap, and then makes its magnetic order unreliable. Such salts are usually insulators, so the real crystal may well have a gap."]}, "run_times": {"relaxation_and_ground_state": ["The learned potential PET-MAD, first guess at the structure, which DFT may not use (28 atoms): 21 s on 4 vCPUs (AMD EPYC).", "r²SCAN single point, 22 runs: from 6 s (28 atoms, 64 k-points, light settings) to 6.7 min (56 atoms, 120 k-points, spin-polarised) on 16 vCPUs, summing to 19 min.", "r²SCAN relaxation (28 atoms, 96 k-points, spin-polarised, 7 steps): 85 s on 16 vCPUs (Intel Xeon).", "r²SCAN single point with band energies, 2 runs (28 atoms, 240 k-points, spin-polarised): 1.9 min (bands at 38 k-points) and 2.7 min (bands at 163 k-points) on 16 vCPUs (Intel Xeon).", "r²SCAN single point with density of states (28 atoms, 48 k-points, 384-point k-mesh for the density of states, spin-polarised): 1.9 min on 16 vCPUs (Intel Xeon).", "r²SCAN+SOC single point with density of states (28 atoms, 48 k-points, 384-point k-mesh for the density of states): 18 min on 16 vCPUs (Intel Xeon).", "Together these used 12 vCPU-hours."]}}